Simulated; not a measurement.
{"formula": "Tl3WI2Br6", "space_group": "P-1", "property": "refractive index and optical absorption", "method": {"name": "r²SCAN+U+rVV10 by independent particles, moved to HSE06's gap, without excitons, local fields, phonons or spin–orbit coupling", "program": "dft", "known_error": "We have no test on magnets, and in our tests on 54 other crystals with direct gaps over 1.2 eV, it missed the refractive index measured below the gap by 3% on average."}, "notes": ["Spin–orbit coupling, which is left out, may change the gap and this spectrum.", "The onsets share the error of HSE06's gap. In our one test on a magnet of a 4d or 5d metal HSE06's gap was about 2 eV wider than the measured one, and in 44 magnetic insulators of 3d metals it missed by 0.7 eV on average.", "The remaining notes are on the crystal's structure and ground state.", "The magnetic orders were compared without spin–orbit coupling, which is strong on W, and can change which is lowest.", "r²SCAN+U+rVV10 can choose the wrong magnetic order, or give one to a crystal that really has none.", "With a U, an order of the d orbitals can distort a crystal far more than it really does."], "caution": "Some of these results are doubtful; see the notes after them.", "values": {"refractive_index_at_long_wavelengths": 2.95, "electronic_permittivity": 8.71, "refractive_index_at_589_nm": 2.44, "refractive_index_at_589_nm_by_polarisation": {"at 44° from a": 2.02, "at 33° from b": 2.48, "at 27° from c": 2.8}, "birefringence_at_long_wavelengths": 1.142, "birefringence_at_589_nm": 0.783, "abbe_number": null, "onset_of_direct_absorption_at_1_per_μm_eV": 0.46, "onset_above_band_gap_eV": 0.08, "onset_of_direct_absorption_at_10_per_μm_eV": 1.62, "direct_absorption_at_589_nm_per_μm": 12, "efficiency_of_an_ideal_solar_cell_0.5_μm_thick_by_direct_absorption_percent": 8.8}, "structure": {"cell": {"a": 6.289, "b": 8.359, "c": 8.903, "alpha": 65.45, "beta": 87.15, "gamma": 86.79}, "sites": [["Tl", "1a", 0, 0, 0], ["Tl", "1c", 0, 0.5, 0], ["Tl", "1f", 0.5, 0, 0.5], ["W", "1g", 0, 0.5, 0.5], ["I", "2i", 0.3917, 0.178, 0.1356], ["Br", "2i", 0.1871, 0.6772, 0.6246], ["Br", "2i", 0.2509, 0.613, 0.25], ["Br", "2i", 0.2557, 0.2352, 0.649]], "relaxed_in": "r²SCAN+U+rVV10 (U = 3 eV on W)", "starting_structure": "a calculated one from the Alexandria database"}, "ground_state": {"method": "r²SCAN+U+rVV10", "program": "dft", "energy_above_hull_meV_per_atom": 115, "magnetic_order": "antiferromagnetic"}, "notes_on_the_results": {"notes": ["Every transition is moved up by 0.06 eV, which makes the least direct gap 0.46 eV, as in HSE06. The band gap in HSE06 is 0.39 eV, and without phonons nothing is absorbed between the two.", "The transition across r²SCAN+U+rVV10's least direct gap is weak: its Kane energy 2|p|²/m is 0.21 eV, as a mean over polarisations. No transition at that point up to 3.0 eV higher has a mean Kane energy of 1 eV.", "The polarisations' onsets lie close together: their spread, from where one reaches 1 per μm to where all do, is 0.03 eV.", "Up to 7 eV, the mean ε₂, smoothed by 0.1 eV, has peaks of 5.4 at 0.5 eV, 3.3 at 2.3 eV and 6.1 at 5.4 eV.", "Light of 589 nm lies above the direct gap, so the index there is the real part of a complex one, which we haven't tested and which can change fast with the wavelength. The mean index doesn't rise from 656 nm to 486, where it is 2.48 and 2.08, so it has no Abbe number.", "Sunlight (AM1.5G) offers 67.1 mA/cm² above the band gap of 0.39 eV, of which a film 500 nm thick on a mirror, with no reflection at its front, absorbs 65.6 by direct transitions. With only the radiative loss of a perfect absorber with that gap, a film's efficiency would be 8.8%.", "In a magnet one shift for all transitions is crude, and those within an ion's own shell, which colour many such crystals, are missing. With Tl, spin–orbit coupling could lower the edge by anything from almost nothing to about 1.2 eV, and no value from this spectrum is corrected for that. If p, d or f levels of Tl, W and I form a band edge, spin–orbit coupling mixes them, which can brighten a weak or forbidden transition, though not one that parity forbids.", "Where absorption is strong near so narrow a direct gap, a small error in that gap changes the index greatly, even at long wavelengths. So the index, the permittivity and any birefringence may be far off.", "The remaining notes are on the crystal's structure and ground state.", "The crystal's relaxation began in space group C2/m with 12 atoms in the primitive cell, and didn't keep that symmetry.", "The gap in r²SCAN+U+rVV10 may be too narrow, but a U on Mo or W can also open a gap in a crystal that is really a metal."]}, "run_times": {"this_property": ["HSE06 single point with band energies, 3 runs (24 atoms, 8 k-points, bands at 7 k-points, spin-polarised): 50 to 69 s each on 32 vCPUs, summing to 3.0 min.", "PBEsol+U single point, 5 runs (24 atoms, 4 k-points, spin-polarised): 6 to 12 s each on 4 vCPUs (AMD EPYC), summing to 50 s.", "PBEsol+U search for the lowest filling of the orbitals (24 atoms, 4 k-points, spin-polarised, light settings): 69 s on 4 vCPUs (AMD EPYC).", "r²SCAN+U+rVV10 single point with independent-particle optics (24 atoms, 144 k-points, 283 bands, k·p interpolation between the k-points, spin-polarised): 4.8 min on 16 vCPUs (AMD EPYC).", "r²SCAN+U+rVV10 single point with independent-particle optics (24 atoms, 144 k-points, 1 k-point for the optics, 43 empty bands, spin-polarised): 7.0 min on 16 vCPUs (AMD EPYC).", "Together these used 4.8 vCPU-hours."]}}